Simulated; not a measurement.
{"formula": "LaCuGa", "space_group": "Pnma", "property": "Bader charges", "method": {"name": "r²SCAN, with Bader's analysis of the density", "program": "our DFT code", "known_error": "In our tests on over 100 crystals, our DFT code's and VASP's mean charges of an element differed by 0.01 e in the median, and by about 0.3 e at most, in perchlorates, where our DFT code's match a calculation with all the electrons."}, "notes": ["A Bader charge is not an oxidation state: in a salt it's usually smaller, and in an alloy it also counts how the atoms share the space.", "Our own script averages the atoms' charges, and gives any maximum of the density on a bond between two like atoms of a non-metal or metalloid to those atoms.", "Electrons between the atoms, as in an electride, count as an atom's unless the density has a maximum there."], "values": {"mean_charges_e": {"La": 1.3, "Cu": -0.67, "Ga": -0.63}, "mean_basin_volumes_Å3": {"La": 23.0, "Cu": 18.3, "Ga": 21.3}}, "structure": {"cell": {"a": 7.638, "b": 4.62, "c": 7.093}, "sites": [["La", "4c", 0.0239, 0.25, 0.1928], ["Cu", "4c", 0.3288, 0.25, 0.9198], ["Ga", "4c", 0.1826, 0.25, 0.5989]], "relaxed_in": "r²SCAN", "starting_structure": "a calculated one from the Alexandria database"}, "ground_state": {"method": "r²SCAN", "program": "our DFT code", "energy_above_hull_meV_per_atom": 9, "magnetic_order": "none"}, "run_times": {"this_property": ["Our DFT code, r²SCAN single point with Bader charges (12 atoms, 400 k-points): 19 s on 16 vCPUs (AMD EPYC)."]}}